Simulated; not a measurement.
{"formula": "Cr3Pt", "space_group": "Pm-3n", "property": "magnetic ground state among collinear orders", "method": {"name": "r²SCAN", "program": "dft", "known_error": "On metals of V to Ni other than oxides and halides in our tests, it told rightly whether a magnet has a net moment or is an antiferromagnet in 82 of 96, made strong magnets' net moments 14% too large on average, and gave moments to 13 of 22 that have no magnetic order. Its competing phases and elements may have used one too. Put on one zero, their energies agreed within 0.13 meV per atom in nine of ten, but about one magnetic run in fifty ended in another state."}, "notes": ["The moments are spins alone, and a site's is that within a sphere whose radius is about 0.4 of its atom's shortest bond.", "The values with spin–orbit coupling rest on a further run, with no atom moved and the spins started along c. All the others leave it out.", "r²SCAN puts the magnetic metals Cr, Fe and Co too low in energy beside many of their compounds, so one that has been made can seem unstable, most of all where that element is among its competing phases.", "r²SCAN can give a metal moments that are too large, or that the real one lacks, and can choose the wrong order.", "r²SCAN's large moments on Cr made several metals' volumes over 5% too large in our tests."], "caution": "Some of these results are doubtful; see the notes after them.", "values": {"magnetic_order": "antiferromagnetic", "kind_of_order_is_decided_in_this_method": true, "net_moment_μB_per_formula_unit": 0.0, "site_moments_μB": {"Cr": [2.64, -2.64]}, "with_spin_orbit": {"sizes_of_spin_moments_μB": {"Cr": 2.63}}, "without_it_on_the_same_k_points": {"sizes_of_spin_moments_μB": {"Cr": 2.64}}, "list_of_orders": [{"order": "the ground state's order (spins opposed in all of the Cr–Cr pairs at 2.41 Å and half at 2.95 Å)", "energy_meV_per_magnetic_atom": -465}, {"order": "spins opposed in 2/3 of the Cr–Cr pairs at 2.41 Å and 2/3 at 2.95 Å", "energy_meV_per_magnetic_atom": -354}, {"order": "spins opposed in half of the Cr–Cr pairs at 2.41 Å and half at 2.95 Å", "energy_meV_per_magnetic_atom": -287}, {"order": "spins opposed in 1/3 of the Cr–Cr pairs at 2.41 Å and 1/3 at 2.95 Å", "energy_meV_per_magnetic_atom": -158}, {"order": "parallel spins (1.2 μB on Cr)", "energy_meV_per_magnetic_atom": 0}]}, "structure": {"cell": {"a": 4.815}, "sites": [["Cr", "6c", 0.25, 0, 0.5], ["Pt", "2a", 0, 0, 0]], "relaxed_in": "r²SCAN", "starting_structure": "a measured one from the Crystallography Open Database"}, "ground_state": {"method": "r²SCAN", "program": "dft", "energy_above_hull_meV_per_atom": 93}, "notes_on_the_results": {"notes": ["By their coarse meshes of k-points, the list's energies can be several meV off.", "Its volume ends 7% larger than in the measured structure from which it began, which is beyond the usual error.", "Spins are opposed in all of the Cr–Cr pairs at 2.41 Å and in half at 2.95 Å. The spins form alternating (111) layers, 1.4 Å apart.", "This is the lowest state found from 24 collinear starts. The list's distances and energies, per Cr, are from rougher runs with fewer k-points, on one structure close to the final one. With the two compared states relaxed and with the full k-points, this state lies 394 meV per Cr below parallel spins. The list leaves out further states, from −70 up.", "In its magnetic order, a distortion strains the crystal by up to 0.5% and shifts atoms by up to 0.02 Å, which is averaged out in the structure that is given."]}}